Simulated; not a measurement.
{"formula": "Zr6BP2", "space_group": "P-62m", "property": "optical response and colour of a metal", "method": {"name": "r²SCAN", "program": "dft", "known_error": "In our tests on 21 metals, its reflectance near 633 nm missed the measured one by 4 percentage points in the median, but by 19 to 28 in copper, TiN and AuAl₂, and in an earlier test by 38 in VN."}, "notes": ["The spectrum is that of independent particles, without local fields or spin–orbit coupling. The free electrons' damping isn't calculated, but taken as 0.1 eV. The transitions between bands are smeared by 0.1 eV, and their lifetimes, which would smooth peaks and dips, are left out.", "A reflectance is a flat surface's at normal incidence, and the colour is that of its mirror reflection in daylight. They and ε are means over polarisations. The film is free-standing and has that mean ε, and the sunlight is AM1.5G. The sphere is far smaller than the wavelength, and a value for a range is a mean over photon energy. The dip is the lowest clear local minimum from 390 to 750 nm, and its place is only rough.", "The lowest plasmon is taken as the first energy at which ε₁ rises through zero with an ε₂ under 2, or under 5 if that zero is sharp. The strongest peak of energy loss can lie far higher. Over 8 eV ε₁ often grazes zero, so the plasmon can be many eV wide, and another zero could have counted. Its energy hasn't been tested against measurement."], "structure": {"cell": {"a": 7.17, "c": 3.638}, "sites": [["Zr", "3f", 0.4096, 0, 0], ["Zr", "3g", 0.7572, 0, 0.5], ["B", "1a", 0, 0, 0], ["P", "2d", "1/3", "2/3", 0.5]], "relaxed_in": "r²SCAN", "starting_structure": "a calculated one from the Open Quantum Materials Database"}, "values": {"unscreened_plasma_energy_of_free_electrons_eV": 2.41, "least_unscreened_plasma_energy_over_polarisations_eV": 1.46, "polarisation_of_plasmon_and_onset": "along c", "lowest_plasmon_eV": 18.32, "interband_onset_eV": null, "reflectance_percent": {"450 nm": 42, "550 nm": 62, "633 nm": 58, "650 nm": 59}, "permittivity_at_633_nm": {"ε1": 0.97, "ε2": 28}, "dip_in_reflectance": {"wavelength_nm": 400, "reflectance_percent": 39}, "interband_ε2": {"0.5 eV": 37, "0.75 eV": 31, "1 eV": 29, "1.25 eV": 33, "1.5 eV": 33, "2 eV": 27, "3 eV": 12, "5 eV": 11}, "colour_CIELAB": {"L*": 81, "a*": -7, "b*": 16, "C*": 17}, "sunlight_absorbed_by_an_opaque_piece_percent": 44, "daylight_through_a_10_nm_film_percent": 20, "width_of_hyperbolic_range_eV": 0.07, "absorption_of_a_small_sphere_in_water_um2_per_um3": {"400 to 700 nm": 15, "700 to 1350 nm": 3.3}, "mean_interband_ε2_from_800_to_2500_nm": 32}, "ground_state": {"method": "r²SCAN", "program": "dft", "energy_above_hull_meV_per_atom": 41, "magnetic_order": "none"}, "notes_on_the_results": {"notes": ["The free electrons' plasma energy is 2.41 eV (1.5 across c and 3.6 along c). The plasmon is given for light polarised along c, where the crystal conducts best. That polarisation's ε₁ first rises through zero at 0.64 eV, but with an ε₂ of 21 that is too damped to count as a plasmon. The lowest zero that is sharp, or has little loss, is the plasmon at 18.32 eV.", "Up to 8 eV, the mean ε₂ of the transitions between bands has local peaks of 35 at 1.6 eV, 17 at 3.4 eV and 9.4 at 6.9 eV. For light polarised along c, the ε₂ of the transitions between bands is already over 1 at 0.3 eV, the lowest energy that is looked at, so no onset is given. A clear window, in which it stays under 1 just above the plasmon, is looked for only where the plasmon lies under 5 eV.", "At 633 nm, by axis, ε is 2.5 + 27i across c and −2.0 + 29i along c. Depending on the polarisation, it reflects 57% across c and 61% along c, a contrast of 4 points.", "Between 0.5 and 5 eV, a small sphere of it in water absorbs with its most prominent peak at 2.72 eV, where its cross-section for each volume is 23 μm² per μm³ and ε is −0.61 + 11i for the polarisation that absorbs most. By 5 eV that cross-section has risen further, to 45. The sphere's plasmon needs ε₁ near −3.5 and a small ε₂.", "From 0.36 eV to 0.43 eV the crystal is hyperbolic: ε₁ is negative for one polarisation and positive for another, and in both larger in size than ε₂. The loss matters least at 0.40 eV, where ε is 43 + 39i across c and −46 + 41i along c. Its lower end is set by the positive ε₁, and just beyond it ε is 38 + 40i across c. Its upper end is set by the negative ε₁, and just beyond it ε is −34 + 35i along c."]}, "run_times": {"this_property": ["r²SCAN single point with independent-particle optics (9 atoms, 432 k-points, 121 bands, k·p interpolation between the k-points): 86 s on 4 vCPUs (AMD EPYC)."]}}